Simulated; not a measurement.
{"title": "The residual resistivity of W (bcc) with In on sites of W, 12.0 for each 100 of all its sites", "composition, at.%": {"W": 88.0, "In": 12.0}, "the perfect crystal": "W (bcc), Im-3m (229)", "series": ["The residual resistivity of W (bcc) with In on sites of W", "The residual resistivity of W (bcc) with defects, about 12 for each 100 of all the crystal's sites", "The residual resistivity of metals with In on sites of the host, about 12 for each 100 of all the crystal's sites"], "method": "The Kubo–Greenwood formula, summed by our own script on the levels and velocities of plane-wave PAW DFT in VASP 6.6.1, in r²SCAN, PBEsol and LDA, all on structures that PBEsol relaxed at 400 eV on 2×2×2 k-points. Each method has one self-consistent run on each cell, on 8 other inequivalent k-points, at 400 eV, with a Gaussian smearing of 0.1 eV and the PBE PAW datasets In and W. The runs have no spin, and no moments were tried. A periodic cell conducts perfectly by itself, so each one's conductivity, as a mean over directions, was summed with an added scattering rate η of 0.1 to 0.5 eV (a Lorentzian's half width), and fitted to 1/(ρ + aη) + cη. The result is the cells' mean ρ, and the extrapolation is our own. The atoms are at rest, so it leaves out phonons, as well as grain boundaries, surfaces, spin–orbit coupling and localisation beyond the cell.", "structures found by": "Three supercells of different shapes each had 200 W sites. In each, 24 random W atoms were replaced by In. Each cell was shaken and relaxed on the learned potential PET-MAD, and PBEsol then relaxed its atoms and its cell. The disorder is frozen in, and wasn't annealed. We didn't calculate whether the crystal would hold so much, or would hold it in this form, so a real film may instead have other defects, clusters or a second phase.", "our tests": "We compared about 680 of our results with about 3 defects for each 100 sites, in PBEsol, with the dilute limit by another method and program, which they needn't match exactly. In hosts with ample carriers, about 530 defects with no spin gave a median of 0.99 times that limit, with four fifths between 0.78 and 1.22 times, and all between 0.3 and 2.5. Another 70 weak scatterers, whose limit is under 5 µΩ·cm, gave 0.8 to 2.3 times, and 34 that were run with spin 0.2 to 1.9. In semimetals and other hosts with few carriers, 46 gave 0.1 to 3.3 times. That leaves out the cases that we call unresolved and ten whose guests lay in another place, and no larger amount was compared. The functionals share these errors, so their spread is no bound on them.", "lab check": "This method narrowly passed its lab check on crystals. r²SCAN (or PBEsol, for three with moments) was off by a factor of 1.32 on average, where our limit for passing is 1.35, against the measured residual resistivities of 21 crystals with 2 to 26% of vacancies or solutes. It gave 0.6 to 1.3 times the measured value, but 3.5 times for one nitride whose perfect crystal is unstable. It put in the right order all ten pairs that differ only in amount, and whose measured values differ by over 20%. None had interstitials or exchanged atoms, and none was of NiAl, TiN, Ru, Mo, Rh or Ir.", "doubts": ["Spin–orbit coupling, which these values lack, raised the resistivity of a lone defect of their sort by 42% in our other runs."], "results": {"r²SCAN": {"the residual resistivity, in µΩ·cm": 156, "the same from each cell alone, µΩ·cm": [161, 160, 147], "the same from η of 0.2 to 0.6 eV, µΩ·cm": 155, "the same for the perfect crystal, which should give zero, µΩ·cm": 0.1, "states at the Fermi level, per eV and atom": 0.41, "the perfect crystal's states there": 0.4}, "PBEsol": {"the residual resistivity, in µΩ·cm": 141, "the same from each cell alone, µΩ·cm": [148, 142, 133], "the same from η of 0.2 to 0.6 eV, µΩ·cm": 142, "the same for the perfect crystal, which should give zero, µΩ·cm": 0.1, "states at the Fermi level, per eV and atom": 0.46, "the perfect crystal's states there": 0.44}, "LDA": {"the residual resistivity, in µΩ·cm": 132, "the same from each cell alone, µΩ·cm": [142, 128, 125], "the same from η of 0.2 to 0.6 eV, µΩ·cm": 133, "the same for the perfect crystal, which should give zero, µΩ·cm": 0.1, "states at the Fermi level, per eV and atom": 0.48, "the perfect crystal's states there": 0.45}}, "the methods' range, as % of their mean": 17, "the resistivity over the number of defects for each 100 of all the sites, µΩ·cm": {"r²SCAN": 13, "PBEsol": 12, "LDA": 11}, "each element's rough share of the states at the Fermi level within the atoms' spheres, in r²SCAN, %": {"W": 95, "In": 5}, "the relaxed cells, in PBEsol": {"density, g/cm³": 18.2, "the perfect crystal's density, g/cm³": 19.7, "swelling over the perfect crystal with as many sites, % by volume (unsure by 0.5 points or more)": 3.1, "the largest principal strain of any cell against the perfect crystal, at equal volumes, % (unsure by up to 2 points)": 0.1, "rms move of the atoms from their sites, Å": 0.08, "shortest and typical distance from an atom of the first element to the nearest of the second, Å": {"In–In": [2.78, 3.0], "In–W": [2.73, 2.77], "W–W": [2.54, 2.67]}}, "the first cell": {"vectors, Å": [[-3.179, -6.352, -12.702], [3.176, -12.697, 6.348], [-14.305, -1.589, 4.764]], "atoms, Å": [["In", -1.67, -14.31, -7.95], ["In", -12.69, -12.67, -6.37], ["In", -12.72, -19.07, 0.07], ["In", -9.5, -15.88, -3.15], ["In", -14.27, -14.29, -1.58], ["In", -9.51, -9.52, -6.35], ["In", -1.64, -7.93, -7.92], ["In", 0.0, -12.73, -3.19], ["In", -6.35, -15.87, 3.17], ["In", 0.02, -12.7, -0.02], ["In", -14.31, -7.88, -1.6], ["In", -12.75, -9.58, -0.02], ["In", -3.17, -6.35, -3.17], ["In", -3.16, -12.73, 3.16], ["In", -12.76, -9.53, 3.13], ["In", -11.07, -11.1, 4.8], ["In", -3.17, -6.34, -0.01], ["In", -6.36, -12.71, 6.33], ["In", -9.58, -6.35, 3.13], ["In", -6.34, -6.35, 3.16], ["In", -1.63, -1.6, -1.6], ["In", -9.56, -12.72, 9.55], ["In", -6.33, -9.5, 6.34], ["In", -1.63, -7.95, 4.75], ["W", -9.55, -19.05, -3.2], ["W", -7.81, -17.52, -4.71], ["W", -6.41, -15.91, -6.3], ["W", -6.36, -19.07, -3.18], ["W", -4.75, -17.47, -4.74], ["W", -3.22, -15.95, -6.26], ["W", -1.59, -17.47, -4.74], ["W", -14.3, -14.29, -4.74], ["W", -14.37, -17.43, -1.5], ["W", -12.66, -15.95, -3.2], ["W", -11.12, -14.23, -4.7], ["W", -9.56, -12.7, -6.38], ["W", -7.85, -11.1, -7.93], ["W", -6.36, -9.51, -9.51], ["W", -4.8, -7.93, -11.13], ["W", -11.06, -17.46, -1.5], ["W", -7.86, -14.2, -4.74], ["W", -6.39, -12.65, -6.32], ["W", -4.78, -11.11, -7.93], ["W", -3.24, -9.53, -9.55], ["W", -7.89, -17.51, -1.54], ["W", -6.37, -15.88, -3.14], ["W", -4.79, -14.29, -4.76], ["W", -3.25, -12.62, -6.27], ["W", -1.64, -11.07, -7.99], ["W", -4.77, -17.46, -1.59], ["W", -3.23, -15.89, -3.15], ["W", -1.7, -14.35, -4.78], ["W", -0.08, -15.81, -3.13], ["W", -15.89, -9.49, -6.31], ["W", -14.21, -8.01, -7.92], ["W", -14.32, -11.09, -4.76], ["W", -12.66, -9.55, -6.34], ["W", -11.15, -7.9, -7.97], ["W", -12.67, -12.7, -3.24], ["W", -11.1, -11.1, -4.66], ["W", -7.89, -7.88, -7.97], ["W", -6.38, -6.34, -9.51], ["W", -12.61, -15.98, 0.01], ["W", -11.16, -14.26, -1.54], ["W", -9.5, -12.72, -3.16], ["W", -7.91, -11.14, -4.71], ["W", -6.4, -9.51, -6.34], ["W", -4.76, -7.95, -7.95], ["W", -3.3, -6.34, -9.49], ["W", -11.07, -17.44, 1.64], ["W", -9.49, -15.88, -0.02], ["W", -7.89, -14.24, -1.55], ["W", -6.34, -12.7, -3.16], ["W", -4.8, -11.11, -4.75], ["W", -3.27, -9.54, -6.32], ["W", -7.96, -17.5, 1.55], ["W", -6.34, -15.89, 0.02], ["W", -4.79, -14.29, -1.61], ["W", -3.21, -12.69, -3.14], ["W", -1.71, -11.1, -4.77], ["W", -3.2, -15.89, -0.01], ["W", -1.7, -14.36, -1.59], ["W", -0.01, -15.83, -0.02], ["W", -14.19, -7.94, -4.74], ["W", -12.71, -6.38, -6.36], ["W", -14.33, -11.24, -1.6], ["W", -12.66, -9.57, -3.19], ["W", -11.13, -7.9, -4.73], ["W", -9.54, -6.38, -6.35], ["W", -12.6, -12.62, -0.02], ["W", -11.06, -11.14, -1.61], ["W", -9.51, -9.51, -3.2], ["W", -7.92, -7.9, -4.71], ["W", -6.37, -6.35, -6.36], ["W", -4.81, -4.78, -7.94], ["W", -12.61, -15.95, 3.17], ["W", -11.13, -14.32, 1.58], ["W", -9.5, -12.7, -0.01], ["W", -7.93, -11.1, -1.58], ["W", -6.37, -9.53, -3.16], ["W", -4.82, -7.97, -4.81], ["W", -3.24, -6.28, -6.29], ["W", -9.49, -15.87, 3.15], ["W", -7.98, -14.25, 1.55], ["W", -6.35, -12.69, -0.01], ["W", -4.79, -11.13, -1.6], ["W", -3.22, -9.51, -3.18], ["W", -1.59, -8.05, -4.77], ["W", -4.79, -14.29, 1.47], ["W", -3.2, -12.69, 0.02], ["W", -1.69, -11.08, -1.61], ["W", -0.09, -9.66, -3.17], ["W", -1.59, -14.37, 1.56], ["W", 1.63, -14.32, 1.62], ["W", -15.95, -6.32, -3.25], ["W", -12.65, -6.31, -3.19], ["W", -11.07, -7.91, -1.63], ["W", -9.49, -6.33, -3.16], ["W", -7.92, -4.81, -4.81], ["W", -12.63, -12.67, 3.11], ["W", -11.01, -11.19, 1.57], ["W", -9.52, -9.53, -0.05], ["W", -7.95, -7.93, -1.6], ["W", -6.34, -6.34, -3.17], ["W", -4.82, -4.74, -4.81], ["W", -11.15, -14.31, 4.74], ["W", -9.49, -12.72, 3.13], ["W", -7.92, -11.13, 1.57], ["W", -6.37, -9.54, -0.01], ["W", -4.85, -8.01, -1.6], ["W", -1.6, -4.68, -4.8], ["W", -9.53, -15.86, 6.33], ["W", -8.05, -14.29, 4.75], ["W", -6.33, -12.71, 3.18], ["W", -4.81, -11.1, 1.53], ["W", -3.19, -9.5, -0.02], ["W", -1.47, -8.0, -1.57], ["W", -4.69, -14.35, 4.82], ["W", -1.61, -11.05, 1.55], ["W", -0.04, -9.62, 0.02], ["W", -1.51, -14.3, 4.82], ["W", -0.09, -12.7, 3.11], ["W", -12.68, -12.69, 6.41], ["W", -14.3, -4.76, -1.59], ["W", -14.43, -7.85, 1.56], ["W", -12.67, -6.3, 0.03], ["W", -11.15, -4.8, -1.56], ["W", -11.13, -7.91, 1.48], ["W", -9.5, -6.34, 0.02], ["W", -7.91, -4.82, -1.57], ["W", -6.4, -3.17, -3.18], ["W", -9.5, -9.46, 3.1], ["W", -7.93, -8.02, 1.49], ["W", -6.33, -6.36, 0.01], ["W", -4.86, -4.69, -1.6], ["W", -3.25, -3.23, -3.21], ["W", -11.15, -14.31, 7.85], ["W", -9.47, -12.73, 6.41], ["W", -8.04, -11.1, 4.65], ["W", -6.35, -9.51, 3.2], ["W", -4.77, -8.03, 1.57], ["W", -1.49, -4.65, -1.59], ["W", -7.94, -14.37, 7.96], ["W", -4.72, -11.07, 4.7], ["W", -3.22, -9.6, 3.12], ["W", -1.55, -7.96, 1.63], ["W", -0.07, -6.32, 0.01], ["W", -3.19, -12.71, 6.35], ["W", -1.55, -11.07, 4.8], ["W", -0.03, -9.63, 3.11], ["W", -0.07, -12.68, 6.4], ["W", 1.62, -11.12, 4.78], ["W", -14.26, -4.77, 1.56], ["W", -12.68, -6.34, 3.19], ["W", -11.17, -4.72, 1.54], ["W", -9.53, -3.15, -0.04], ["W", -12.74, -9.47, 6.41], ["W", -11.21, -7.98, 4.83], ["W", -7.94, -4.67, 1.5], ["W", -6.36, -3.16, 0.01], ["W", -11.16, -11.1, 7.87], ["W", -9.46, -9.45, 6.37], ["W", -7.97, -8.0, 4.7], ["W", -4.78, -4.66, 1.57], ["W", -3.23, -3.21, 0.05], ["W", -8.02, -11.08, 7.93], ["W", -4.64, -7.92, 4.78], ["W", -3.24, -6.31, 3.11], ["W", -1.55, -4.7, 1.63], ["W", 0.03, -3.19, 0.05], ["W", -0.03, -6.26, 3.1], ["W", -12.75, -3.15, 3.19], ["W", -12.68, -6.32, 6.36], ["W", -11.21, -4.68, 4.77], ["W", -9.55, -3.19, 3.15], ["W", -7.9, -1.61, 1.65], ["W", -7.98, -4.67, 4.71], ["W", -6.35, -3.18, 3.2], ["W", -4.76, -1.57, 1.6], ["W", -3.25, -6.39, -12.63]]}, "run_times": ["relaxations with the learned potential PET-MAD, and not DFT, 4 runs (200 atoms): 22 to 29 s each on 4 vCPUs (AMD EPYC, Intel Xeon).", "PBEsol relaxation, in VASP, 4 runs (200 atoms): 775 to 2,566 s each on 32 vCPUs (AMD EPYC, Intel Xeon).", "r²SCAN single point with optical matrix elements, in VASP, 6 runs (200 atoms): 1,723 to 3,596 s each on 32 vCPUs (AMD EPYC, Intel Xeon).", "PBEsol single point with optical matrix elements, in VASP, 6 runs (200 atoms): 1,172 to 2,567 s each on 32 vCPUs (AMD EPYC, Intel Xeon).", "LDA single point with optical matrix elements, in VASP, 6 runs (200 atoms): 1,051 to 2,434 s each on 32 vCPUs (AMD EPYC, Intel Xeon)."]}